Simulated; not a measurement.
{"formula": "TiPd6Al2", "space_group": "C2/m", "property": "electric field gradients and quadrupole couplings", "method": {"name": "r²SCAN", "program": "our DFT code", "known_error": "In our tests on 74 crystals, 83 quadrupole couplings of various elements lay typically 10% from the measured ones, and within 25% four times in five, though small ones can be far off."}, "notes": ["The gradients are for atoms at rest. Vzz is the tensor's principal value of largest size. A coupling is the size of eQVzz/h, for the isotope's tabulated quadrupole moment Q (Stone, IAEA, INDC(NDS)-0833, 2021). A site's number counts its element's sites in the structure's order."], "caution": "Some of these results are doubtful; see the notes after them.", "values": {"sites": {"Ti": {"Vzz_1e21_V_per_m2": 1.82, "asymmetry": 0.26, "isotope": "49Ti", "quadrupole_coupling_size_MHz": 10.9, "highest_NQR_line_MHz": 2.31}, "Pd1": {"Vzz_1e21_V_per_m2": 10.4, "asymmetry": 0.03, "isotope": "105Pd", "quadrupole_coupling_size_MHz": 166, "highest_NQR_line_MHz": 49.9}, "Pd2": {"Vzz_1e21_V_per_m2": -2.94, "asymmetry": 0.84, "isotope": "105Pd", "quadrupole_coupling_size_MHz": 46.9, "highest_NQR_line_MHz": 12.7}, "Pd3": {"Vzz_1e21_V_per_m2": -5.31, "asymmetry": 0.3, "isotope": "105Pd", "quadrupole_coupling_size_MHz": 84.8, "highest_NQR_line_MHz": 25.0}, "Al": {"Vzz_1e21_V_per_m2": -0.68, "asymmetry": 0.01, "Vzz_axis": "along c (towards a neighbouring Pd)", "isotope": "27Al", "quadrupole_coupling_size_MHz": 2.4, "highest_NQR_line_MHz": 0.721}}}, "structure": {"cell": {"a": 8.408, "b": 4.06, "c": 7.999, "beta": 103.2}, "sites": [["Ti", "2a", 0, 0, 0], ["Pd", "4i", 0.0086, 0, 0.3149], ["Pd", "4i", 0.3379, 0, 0.441], ["Pd", "4i", 0.3441, 0, 0.0924], ["Al", "4i", 0.309, 0, 0.7523]], "relaxed_in": "r²SCAN", "starting_structure": "a calculated one from the Alexandria database"}, "ground_state": {"method": "r²SCAN", "program": "our DFT code", "energy_above_hull_meV_per_atom": 76, "magnetic_order": "none"}, "notes_on_the_results": {"notes": ["By Löwdin's projections, Al's p orbital along the axis of Vzz holds 0.81 electrons, and the two across it 0.77 each on average. These counts move charge from anions to cations, so they compare only between sites with like neighbours, and to about 0.03 electron. In our tests an imbalance of under 0.2 electron followed the gradient poorly.", "The gradient at Pd1, Pd2 and Pd3 is what is left of large parts that cancel. In our repeats of gradients over 0.3 × 10²¹ V/m² that passed our other checks, our DFT code's and VASP's sizes differed by over a quarter at 3 of 36 sites of Pd and 12 of 55 of Pt.", "At Ti, Pd1, Pd2 and Pd3, a coarser mesh of k-points may change the gradient by up to a quarter, or by 0.04 × 10²¹ V/m² where it is small.", "Where the asymmetry is near 1, Vzz's sign and axis say little."]}, "run_times": {"this_property": ["Our DFT code, r²SCAN single point with electric field gradients, 2 runs (9 atoms): 23 s (1,512 k-points) and 44 s (3,072 k-points) on 16 vCPUs (AMD EPYC).", "Our DFT code, r²SCAN single point (9 atoms, 675 k-points): 15 s on 16 vCPUs (AMD EPYC).", "Together these used 22 vCPU-minutes."]}}